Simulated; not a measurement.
{"formula": "SrNi5P3", "space_group": "Cmcm", "property": "relaxed structure and formation energy", "method": {"name": "r²SCAN", "program": "dft", "known_error": "On compounds other than oxides and halides in our tests, it missed measured formation enthalpies by 0.06 eV per atom and volumes by 1.6% on average. Its competing phases and elements may have used any of our builds. Put on one zero, their energies agreed within 0.13 meV per atom in nine of ten, but about one magnetic run in fifty ended in another state."}, "notes": ["A learned potential took the relaxation's first steps, and DFT finished it. No distortion of lower symmetry was looked for, except any that an order of spins or orbitals brings, so the crystal may be unstable against one.", "The hull is built from a list of measured and predicted phases of these elements, in the same method. Most of those were relaxed by a learned potential and then loosely by DFT, which in a few left the potential's cell as it was.", "In our tests the cohesive energies of 22 transition metals missed by 0.4 eV per atom on average, and a compound carries its elements' errors in proportion.", "The states at the Fermi level are averaged over about 0.1 eV.", "A label such as Ni1 counts that element's sites, in the structure's order.", "The formation energy is relative to fcc Sr (ferromagnetic in r²SCAN, unlike the real metal; the moments lower that metal by about 8 meV per Sr atom), ferromagnetic fcc Ni and black P (measured enthalpies usually start from red P or else from white P, which lies higher).", "Our list of phases has no other structure of this formula, so none was compared."], "values": {"formation_energy_eV_per_atom": -0.764, "energy_above_hull_meV_per_atom": 0, "cohesive_energy_eV_per_atom": 4.68, "band_gap_eV": 0.0, "states_at_fermi_level_per_eV_per_atom": 0.49, "unenhanced_sommerfeld_coefficient_mJ_per_K2_per_mol_of_atoms": 1.15, "density_g_per_cm3": 6.52, "volume_Å3_per_atom": 13.41, "magnetic_order": "none", "dimensions_of_bonding": 3, "is_polar": false, "nearest_neighbours_Å": {"Ni–P": 2.17, "Sr–P": 3.09}, "neighbours": {"Sr": "7 P (4 at 3.09, 2 at 3.16 and 1 at 3.24 Å) and 8 Ni (4 at 3.21 and 4 at 3.29 Å)", "Ni1": "4 P at 2.31 Å and 6 Ni (2 at 2.43 and 4 at 2.52 Å)", "Ni2": "4 P (1 at 2.17, 1 at 2.31 and 2 at 2.34 Å) and 5 Ni (1 at 2.43, 2 at 2.65 and 2 at 2.67 Å) [NiP₄ tetrahedron, angles 100 to 124°]", "Ni3": "4 P (1 at 2.24, 2 at 2.29 and 1 at 2.33 Å) and 5 Ni (1 at 2.42, 2 at 2.52 and 2 at 2.65 Å)", "P1": "6 Ni (4 at 2.29 and 2 at 2.31 Å) and 3 Sr (2 at 3.16 and 1 at 3.24 Å)", "P2": "7 Ni at 2.17 to 2.34 Å and 2 Sr at 3.09 Å"}, "shortest_distances_of_other_pairs_Å": {"Sr–Sr": 3.59}, "lowest_mixture_of_other_formulas": [{"formula": "SrNi9P5", "space_group": "P6_3/mmc", "share_of_atoms": 0.833, "formation_energy_eV_per_atom": -0.701, "structure_is_from": "the Materials Project"}, {"formula": "SrNiP", "space_group": "Cmce", "share_of_atoms": 0.167, "formation_energy_eV_per_atom": -1.005, "structure_is_by_analogy": true}], "energy_above_that_mixture_meV_per_atom": -12}, "structure": {"cell": {"a": 3.587, "b": 11.677, "c": 11.522}, "sites": [["Sr", "4c", 0, 0.1627, 0.25], ["Ni", "4a", 0, 0, 0], ["Ni", "8f", 0, 0.1975, 0.5676], ["Ni", "8f", 0, 0.4506, 0.1449], ["P", "4c", 0, 0.8855, 0.25], ["P", "8f", 0, 0.381, 0.5365]], "relaxed_in": "r²SCAN", "before_relaxation": {"source": "a calculated one from the Materials Project", "space_group": "Cmcm", "cell": {"a": 3.589, "b": 11.675, "c": 11.521}, "sites": [["Sr", "4c", 0, 0.1619, 0.25], ["Ni", "4a", 0, 0, 0], ["Ni", "8f", 0, 0.1977, 0.5678], ["Ni", "8f", 0, 0.4498, 0.1449], ["P", "4c", 0, 0.8847, 0.25], ["P", "8f", 0, 0.3811, 0.5365]]}}, "notes_on_the_results": {"notes": ["Through its 7 P, Sr shares faces with 2 Sr, edges with 14 Ni, and corners with 4 Sr and 18 Ni. Through its 4 P, Ni1 shares edges with 2 Sr and 8 Ni, and corners with 4 Sr and 8 Ni (Ni–P–Ni 129 to 137°). Through its 4 P, Ni2 shares edges with 3 Sr and 5 Ni, and corners with 3 Sr and 13 Ni (Ni–P–Ni 100 to 138°). Through its 4 P, Ni3 shares edges with 3 Sr and 6 Ni, and corners with 4 Sr and 10 Ni (Ni–P–Ni 103 to 141°).", "The relaxed crystal is itself among the listed phases, one from the Materials Project, and the Materials Project or the COD lists a sample in its space group.", "No lower state came from starting with parallel or opposed spins."]}, "run_times": {"relaxation_and_ground_state": ["r²SCAN single point, 3 runs (18 atoms): from 19 s (48 k-points, spin-polarised) to 22 s (180 k-points, spin-polarised, light settings) on 4 vCPUs, summing to 60 s.", "r²SCAN single point, 11 runs (18 atoms): from 9 s (180 k-points, spin-polarised, light settings) to 59 s (450 k-points) on 16 vCPUs, summing to 3.8 min.", "r²SCAN relaxation (18 atoms, 192 k-points, 5 steps): 4 s on one H100 GPU.", "r²SCAN single point with band energies (18 atoms, 192 k-points, bands at 181 k-points): 3 s on one H100 GPU.", "Together these used 64 vCPU-minutes and 7 s of an H100."]}}